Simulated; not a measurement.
{"formula": "BaWO4", "space_group": "I4_1/a", "property": "relaxed structure and ground state", "method": {"name": "optB88-vdW", "program": "VASP 6.6.1", "in_general": "The crystal is relaxed with density functional theory in VASP, a plane-wave PAW code, using optB88-vdW, a nonlocal van der Waals functional, with spin. DFT starts from a learned potential's guess (PET-MAD or PET-OMat) where that lies near the starting structure, and from the starting structure too where the guess goes far. A few collinear magnetic orders are tried wherever a moment survives, and the relaxation keeps the starting symmetry unless such an order lowers it. All this is at 0 K, for perfectly ordered crystals, without zero-point energy, spin–orbit coupling or a Hubbard U. VASP gives the energies, forces and stresses, and our own optimiser moves the atoms and the cell, with the stress corrected for the finite cutoff."}, "values": {"volume_Å3_per_atom": 16.88, "density_g_per_cm3": 6.32, "formation_energy_eV_per_atom": -2.925, "band_gap_eV": 4.66, "least_direct_gap_eV": 4.68, "magnetic_order": "none"}, "structure": {"origin_choice": 2, "cell": {"a": 5.644, "c": 12.718}, "sites": [["Ba", "4a", 0, 0.25, 0.125], ["W", "4b", 0, 0.25, 0.625], ["O", "16f", 0.1264, 0.0176, 0.704]], "relaxed_in": "optB88-vdW", "starting_structure": "a calculated one from the Materials Project", "before_relaxation": {"space_group": "I4_1/a", "origin_choice": 2, "cell": {"a": 5.667, "c": 12.739}, "sites": [["Ba", "4a", 0, 0.25, 0.125], ["W", "4b", 0, 0.25, 0.625], ["O", "16f", 0.1255, 0.0193, 0.7036]]}}, "notes_on_the_results": {"notes": ["Relaxed BaWO₄: space group I4_1/a, 12 atoms in the primitive cell, 16.88 Å³ per atom, 6.32 g/cm³", "Neighbours: Ba has 8 O (4 at 2.74 and 4 at 2.78 Å) [BaO₈ triangular dodecahedron]. W has 4 O at 1.80 Å [WO₄ tetrahedron]. O has 1 W at 1.80 Å and 2 Ba at 2.74 and 2.78 Å. The shortest Ba–W distance is 3.99 Å.", "Formation energy: −2.925 eV per atom, from bcc Ba (space group Im-3m), bcc W (space group Im-3m) and O₂ molecules.", "Magnetism: no moments survive from a start with parallel spins.", "Band gap (optB88-vdW): 4.66 eV, indirect, from Γ to the zone-boundary point k = (0, 0, 1). The least direct gap is 4.68 eV, at Γ. Here k is in the reciprocal axes of the conventional cell."]}, "run_times": {"this_calculation": ["VASP, optB88-vdW single point, 2 runs (12 atoms): 73 s (32 k-points, spin-polarised, light settings) and 94 s (128 k-points) on 16 vCPUs.", "The learned potential PET-OMat, finite-difference Hessian to precondition DFT's relaxation (12 atoms): 9 s on 4 vCPUs (AMD EPYC).", "VASP, optB88-vdW relaxation (12 atoms, 32 k-points, 4 steps): 4.2 min on 16 vCPUs (Intel Xeon).", "VASP, optB88-vdW single point with band energies (12 atoms, 4×4×4 k-mesh, bands at 50 k-points): 1.8 min on 16 vCPUs (Intel Xeon).", "Together these used 2.4 vCPU-hours."]}}